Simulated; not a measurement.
{"formula": "La3Os", "space_group": "Pnma", "property": "plasma frequency and Fermi velocity", "method": {"name": "r²SCAN", "program": "The DFT code and BoltzTraP2 26.3.1", "known_error": "In our tests on 28 metals, its plasma frequencies missed the measured ones by 13% in the median and were mostly too high, most of all in the magnets Fe and FeSn, at 1.7 and 2.6 times the measured."}, "notes": ["BoltzTraP2 interpolated the bands from 3458 irreducible k-points. The sums over the Fermi surface are at 300 K, without spin–orbit coupling. The plasma frequency is Drude's, unscreened. All electrons are taken to have one mean free path λ, which isn't calculated. Correlations that make electrons heavier are left out."], "structure": {"cell": {"a": 7.384, "b": 9.979, "c": 6.811}, "sites": [["La", "4c", 0.0674, 0.25, 0.1385], ["La", "8d", 0.1628, 0.0683, 0.6728], ["Os", "4c", 0.389, 0.25, 0.9511]], "relaxed_in": "r²SCAN", "starting_structure": "a calculated one from the Materials Project"}, "values": {"plasma_frequency_eV": 1.67, "rms_fermi_velocity_1e5_m_per_s": 1.74, "resistivity_times_mean_free_path_1e-16_ohm_m2": 34.2, "lowest_plasma_frequency_eV": 1.51, "highest_plasma_frequency_eV": 1.83, "resistivity_times_mean_free_path_along_best_axis_1e-16_ohm_m2": 28.2, "resistivity_times_mean_free_path_along_worst_axis_1e-16_ohm_m2": 40.0}, "ground_state": {"method": "r²SCAN", "program": "dft", "energy_above_hull_meV_per_atom": 22, "magnetic_order": "none"}, "notes_on_the_results": {"notes": ["The plasma frequency is 1.83 eV along b, 1.65 along a and 1.51 along c, with a root mean square of 1.67. On their own k-mesh, these sums have 1.10 states per eV and atom at the Fermi level.", "The resistivity times λ is 28.2 × 10⁻¹⁶ Ω m² along b, 36.7 along a and 40.0 along c, with a harmonic mean of 34.2."]}, "run_times": {"this_property": ["r²SCAN single point with band energies, 15 runs (16 atoms, 96 k-points): from 27 s (bands at 36 k-points) to 2.2 min (bands at 864 k-points) on 16 vCPUs (AMD EPYC), summing to 21 min.", "BoltzTraP2, band interpolation and Boltzmann transport, 5 runs (16 atoms, 12 bands): from 3 s (36 irreducible k-points) to 10 s (1,260 irreducible k-points) on 4 vCPUs, summing to 25 s.", "BoltzTraP2, band interpolation and Boltzmann transport (16 atoms, 12 bands, 3,458 irreducible k-points): 45 s on 32 vCPUs (AMD EPYC).", "Together these used 5.9 vCPU-hours."]}}